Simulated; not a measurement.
{"formula": "Fe4RhIr", "space_group": "C2/m", "property": "magnetic moments under pressure", "method": {"name": "r²SCAN, from cells of slightly less and more volume with the shape and atoms relaxed, at 0 K", "program": "dft", "known_error": "In our tests of r²SCAN on three strongly magnetic metals, the net moment's fall with pressure was within 12% of the measured one in two of them, but three times too small in YFe₂, and in 29 crystals whose d ln m/d ln V was 1 or more, another meta-GGA found no magnetic order in half, and typically differed by a factor of two in the rest."}, "notes": ["The values leave out spin–orbit coupling.", "The remaining notes are on the crystal's structure and ground state.", "r²SCAN puts the magnetic metals Cr, Fe and Co too low in energy beside many of their compounds, so one that has been made can seem unstable, most of all where that element is among its competing phases.", "The magnetic orders were compared without spin–orbit coupling, which is strong on Rh and Ir, and can change which is lowest.", "r²SCAN can give a metal moments that are too large, or that the real one lacks, and can choose the wrong order."], "structure": {"cell": {"a": 9.503, "b": 2.926, "c": 5.861, "beta": 107.96}, "sites": [["Fe", "4i", 0.3295, 0, 0.1639], ["Fe", "4i", 0.3291, 0, 0.6653], ["Rh", "2a", 0, 0, 0], ["Ir", "2c", 0, 0, 0.5]], "relaxed_in": "r²SCAN", "starting_structure": "a calculated one from the Alexandria database"}, "values": {"log_moment_slope_with_log_volume": 0.44, "hydrostatic_bulk_modulus_GPa": 210}, "ground_state": {"method": "r²SCAN", "program": "dft", "energy_above_hull_meV_per_atom": 7, "magnetic_order": "ferromagnetic"}, "notes_on_the_results": {"notes": ["With 2% less and more volume (steps of 0.02 in ln V), and the shape and atoms relaxed, in the same magnetic order, the pressure changes by +4.40 and −3.98 GPa, which is a bulk modulus of 210 GPa. Each 1% of volume changes a by 0.33%, b by 0.33% and c by 0.33%, and the angles too.", "The integral of the spin density's size, which is 2.53 μB per atom, changes by −0.88% when squeezed and by +0.87% when stretched, so d ln m/d ln V is 0.44. The net moment changes by −0.094 and +0.095 μB per formula unit."]}, "run_times": {"this_property": ["r²SCAN relaxation in a fixed cell, 7 runs (6 atoms, 1,152 k-points, spin-polarised): from 15 s (1 step) to 33 s (4 steps) on 16 vCPUs (AMD EPYC), summing to 2.5 min."]}}